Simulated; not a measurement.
{"material": "amorphous Y₁O₀.₉₁N₀.₃₉ on InP", "family": "amorphous insulators on silicon, germanium and other cubic channels", "design": {"channel": "InP", "host": "Y", "guest": null, "share": 0.4, "nitrogen": 0.3}, "what": "one periodic stack of partly crystallised Y₁O₀.₉₁N₀.₃₉ and InP(001), with two interfaces", "formula": "In48Y61N27O63P40", "method": "A stack is periodic, with two abrupt interfaces on InP(001), and has no native oxide, interlayer, hydrogen or fixed charge. Both of the channel's faces end in In. The insulator has just enough extra anions to take the electrons of the faces' cut bonds. The insulator was melted and quenched between the faces by the learned potential PET-MAD, with every mass set to 25 u, under restraints that keep the channel whole, its back bonds free of anions, the anions apart and the film unpolarised. Then r²SCAN relaxed it for up to about eight steps at one k-point, with the channel's inner planes held, and lined up the two sides by the potentials at their atoms. The insulator's edges are medians over 6 cells of the glass alone, which PET-MAD quenched and r²SCAN relaxed. They are from PBE0 with 1/ε∞ of exact exchange, in one snapshot of PET-MAD's zero-point and 300 K vibrations. The channel's edges are HSE06's at r²SCAN's lattice, with the valence edge raised as spin–orbit coupling raises r²SCAN's. The code is our DFT code, but for the channel's lattice and spin–orbit shift and the glass's ε∞, which are VASP's.", "check_against_measurements": {"summary": "This method failed its check, against internal photoemission from one group on 12 channels and photoemission from seven groups on silicon. Between channels, a change in the insulator's conduction edge over the channel's valence edge was 0.68 eV off (root mean square), where 0.5 was allowed and predicting no change gives 0.70. A change of insulator was 0.69 eV off for electrons, against 0.64, and 0.87 for holes, against 0.92. Without silica, both were about twice as far off as predicting no change. Against internal photoemission, the conduction edges of insulators other than silica lay 0.5 eV too low on silicon, on average, and 0.5 eV too high on germanium. Barriers for holes were 0.7 eV too high on average, and Al₂O₃'s and HfO₂'s on silicon 0.9 to 2.3 eV too high. Nine of the alloy channels weren't compared, SiGe among them. The channel's gap, which the barrier for electrons subtracts, is unchecked, as are the density, the permittivity and the bonds.", "properties": {}}, "caveats": ["The potential feels no long-range field, and it sets where the ions near the interface end up, and so the interface's dipole. Melting eight pairs again in r²SCAN moved their mean barriers by up to 0.7 eV, and the standard errors leave that out.", "A stack has a gap if r²SCAN gives it over 0.3 eV at its one k-point. The others are averaged in, and the mean is unsound if they are the majority.", "By our own rule, a cell is partly crystallised if its cations' strongest Bragg peak is over half a perfect crystal's. Glassy ones have 0.15 to 0.4 of it, and some lie between.", "The hybrid's gaps of these glasses can miss those of real films by about 2 eV either way. Silica's is 9.9 eV against a measured 8.9 (Afanas'ev and Stesmans, 2000)."], "caution": "Some of these results are doubtful; see the notes after them.", "this_stack": {"electron_barrier_ev": 1.619, "hole_barrier_ev": 0.492, "r2scan_gap_at_one_k_point_ev": 0.967}, "mean_of_all_stacks": {"electron_barrier_ev": 1.646, "hole_barrier_ev": 0.465, "percent_with_a_gap": 80.0}, "partly_crystallised": true, "strongest_bragg_peak_of_the_cations": 0.682, "mean_atom_of_the_channel_faces": {"bonds_to_insulator_anions": 2.062, "bonds_to_insulator_cations": 0.0, "bonds_along_the_face": 0.0, "share_with_under_four_bonds": 0.062}, "largest_force_left_ev_angstrom": 0.061, "quench_ps": 13.8, "structure_from_learned_potential": {"lattice_angstrom": [[11.81, 0.0, 0.0], [0.0, 11.81, 0.0], [0.0, 0.0, 33.282]], "sites_fractional": [["In", 0.9955, 0.0078, 0.4414], ["In", 0.2136, 0.2345, 0.4423], ["In", 0.0067, 0.5133, 0.4497], ["In", 0.2488, 0.7601, 0.4438], ["In", 0.4661, 0.9994, 0.4577], ["In", 0.7636, 0.2631, 0.4418], ["In", 0.5282, 0.5379, 0.4451], ["In", 0.7495, 0.7737, 0.439], ["P", 0.1141, 0.3813, 0.3992], ["P", 0.3711, 0.1287, 0.4039], ["P", 0.1252, 0.8814, 0.399], ["P", 0.3737, 0.6265, 0.4023], ["P", 0.6222, 0.3798, 0.4017], ["P", 0.8733, 0.131, 0.3966], ["P", 0.6074, 0.8946, 0.4018], ["P", 0.8775, 0.6307, 0.402], ["In", 0.0003, 0.2539, 0.3531], ["In", 0.2543, 0.0028, 0.3551], ["In", 0.0015, 0.751, 0.3553], ["In", 0.2491, 0.4993, 0.3558], ["In", 0.4991, 0.2496, 0.3563], ["In", 0.745, 0.9997, 0.3552], ["In", 0.501, 0.7544, 0.3561], ["In", 0.754, 0.5018, 0.356], ["P", 0.125, 0.125, 0.3105], ["P", 0.375, 0.375, 0.3105], ["P", 0.125, 0.625, 0.3105], ["P", 0.375, 0.875, 0.3105], ["P", 0.625, 0.125, 0.3105], ["P", 0.875, 0.375, 0.3105], ["P", 0.625, 0.625, 0.3105], ["P", 0.875, 0.875, 0.3105], ["In", 0.0, 0.0, 0.2661], ["In", 0.25, 0.25, 0.2661], ["In", 0.0, 0.5, 0.2661], ["In", 0.25, 0.75, 0.2661], ["In", 0.5, 0.0, 0.2661], ["In", 0.75, 0.25, 0.2661], ["In", 0.5, 0.5, 0.2661], ["In", 0.75, 0.75, 0.2661], ["P", 0.125, 0.375, 0.2218], ["P", 0.375, 0.125, 0.2218], ["P", 0.125, 0.875, 0.2218], ["P", 0.375, 0.625, 0.2218], ["P", 0.625, 0.375, 0.2218], ["P", 0.875, 0.125, 0.2218], ["P", 0.625, 0.875, 0.2218], ["P", 0.875, 0.625, 0.2218], ["In", 0.0, 0.25, 0.1774], ["In", 0.25, 0.0, 0.1774], ["In", 0.0, 0.75, 0.1774], ["In", 0.25, 0.5, 0.1774], ["In", 0.5, 0.25, 0.1774], ["In", 0.75, 0.0, 0.1774], ["In", 0.5, 0.75, 0.1774], ["In", 0.75, 0.5, 0.1774], ["P", 0.125, 0.125, 0.1331], ["P", 0.375, 0.375, 0.1331], ["P", 0.125, 0.625, 0.1331], ["P", 0.375, 0.875, 0.1331], ["P", 0.625, 0.125, 0.1331], ["P", 0.875, 0.375, 0.1331], ["P", 0.625, 0.625, 0.1331], ["P", 0.875, 0.875, 0.1331], ["In", 0.9998, 0.0009, 0.0876], ["In", 0.2469, 0.2514, 0.0883], ["In", 0.9992, 0.5009, 0.0889], ["In", 0.2481, 0.7559, 0.0874], ["In", 0.5016, 0.9975, 0.0865], ["In", 0.7551, 0.2434, 0.0881], ["In", 0.4969, 0.507, 0.0899], ["In", 0.7454, 0.7528, 0.0864], ["P", 0.123, 0.3786, 0.0426], ["P", 0.3754, 0.1282, 0.04], ["P", 0.1246, 0.8824, 0.0407], ["P", 0.3827, 0.637, 0.0443], ["P", 0.6339, 0.3813, 0.0464], ["P", 0.8733, 0.1171, 0.0403], ["P", 0.6182, 0.872, 0.0362], ["P", 0.877, 0.6252, 0.0444], ["In", 0.0016, 0.2477, 0.9989], ["In", 0.2307, 0.0213, 0.9933], ["In", 0.9927, 0.7534, 0.9976], ["In", 0.2433, 0.5249, 0.0026], ["In", 0.4643, 0.3061, 0.0124], ["In", 0.7646, 0.9747, 0.9912], ["In", 0.5243, 0.7201, 0.9887], ["In", 0.7537, 0.5034, 0.9988], ["O", 0.8654, 0.6519, 0.8024], ["O", 0.1489, 0.575, 0.6592], ["Y", 0.7636, 0.2862, 0.8228], ["O", 0.4237, 0.4541, 0.8744], ["Y", 0.5202, 0.7678, 0.5144], ["O", 0.0935, 0.104, 0.7589], ["O", 0.9354, 0.2628, 0.694], ["Y", 0.7343, 0.7822, 0.8134], ["O", 0.1245, 0.858, 0.5346], ["N", 0.5703, 0.7032, 0.683], ["O", 0.4212, 0.1745, 0.8183], ["O", 0.6968, 0.4431, 0.5608], ["Y", 0.9578, 0.5062, 0.8286], ["O", 0.3663, 0.9091, 0.8524], ["N", 0.0987, 0.8156, 0.7115], ["O", 0.6033, 0.3549, 0.9212], ["Y", 0.0215, 0.77, 0.8721], ["O", 0.6355, 0.6753, 0.8653], ["Y", 0.5111, 0.281, 0.6327], ["N", 0.3658, 0.4046, 0.9739], ["Y", 0.2614, 0.0205, 0.8895], ["Y", 0.0375, 0.4271, 0.6761], ["Y", 0.766, 0.0225, 0.6305], ["N", 0.9772, 0.5421, 0.721], ["N", 0.1538, 0.123, 0.8484], ["O", 0.3484, 0.6713, 0.6198], ["Y", 0.7476, 0.2653, 0.5707], ["Y", 0.5001, 0.0315, 0.6985], ["N", 0.6973, 0.0932, 0.9491], ["Y", 0.7335, 0.0319, 0.764], ["N", 0.8785, 0.8544, 0.9596], ["Y", 0.9877, 0.5035, 0.5659], ["N", 0.9078, 0.0983, 0.8815], ["N", 0.6013, 0.7053, 0.5718], ["O", 0.4047, 0.1328, 0.6417], ["N", 0.7854, 0.0375, 0.6977], ["O", 0.0684, 0.4336, 0.5036], ["Y", 0.7585, 0.2629, 0.924], ["Y", 0.206, 0.5059, 0.7548], ["Y", 0.018, 0.9201, 0.5941], ["Y", 0.9892, 0.0348, 0.8155], ["O", 0.5858, 0.9521, 0.5072], ["N", 0.8602, 0.1654, 0.7845], ["O", 0.3863, 0.9056, 0.5776], ["Y", 0.7284, 0.0085, 0.8818], ["N", 0.1186, 0.1472, 0.9597], ["Y", 0.543, 0.5479, 0.8256], ["O", 0.1126, 0.8977, 0.9087], ["N", 0.3341, 0.9383, 0.9501], ["Y", 0.9762, 0.2696, 0.5036], ["O", 0.8844, 0.3766, 0.9674], ["O", 0.1662, 0.574, 0.5672], ["O", 0.8408, 0.8282, 0.6374], ["Y", 0.969, 0.6937, 0.6733], ["Y", 0.2449, 0.729, 0.677], ["O", 0.7048, 0.0718, 0.5692], ["Y", 0.2556, 0.7481, 0.5683], ["Y", 0.0131, 0.5012, 0.937], ["O", 0.4091, 0.6703, 0.8248], ["Y", 0.9739, 0.0701, 0.6956], ["Y", 0.515, 0.5212, 0.689], ["Y", 0.2253, 0.0134, 0.5176], ["O", 0.4328, 0.3379, 0.6964], ["O", 0.1529, 0.3465, 0.723], ["O", 0.1649, 0.8329, 0.6208], ["Y", 0.0628, 0.201, 0.6066], ["Y", 0.5053, 0.0316, 0.9487], ["N", 0.4202, 0.6856, 0.9364], ["O", 0.0784, 0.8594, 0.8172], ["O", 0.398, 0.1045, 0.5124], ["N", 0.1179, 0.6317, 0.971], ["O", 0.8589, 0.3969, 0.4691], ["Y", 0.2567, 0.2823, 0.9393], ["N", 0.6354, 0.663, 0.4729], ["Y", 0.244, 0.7591, 0.9406], ["Y", 0.4825, 0.781, 0.8828], ["O", 0.7971, 0.1825, 0.4997], ["Y", 0.2725, 0.4919, 0.6154], ["Y", 0.9859, 0.0116, 0.9328], ["Y", 0.4579, 0.9947, 0.7993], ["Y", 0.2721, 0.2335, 0.6904], ["Y", 0.7105, 0.8342, 0.6943], ["O", 0.1618, 0.0635, 0.5777], ["O", 0.3532, 0.8961, 0.68], ["N", 0.0893, 0.3575, 0.8144], ["Y", 0.2301, 0.2149, 0.7978], ["O", 0.168, 0.0822, 0.6732], ["O", 0.6665, 0.1855, 0.8679], ["N", 0.1041, 0.1236, 0.4786], ["N", 0.9512, 0.0663, 0.6274], ["O", 0.5913, 0.9449, 0.6415], ["O", 0.3765, 0.6516, 0.5255], ["O", 0.543, 0.4442, 0.4998], ["Y", 0.7725, 0.9916, 0.5142], ["O", 0.3531, 0.4217, 0.5571], ["O", 0.8386, 0.7282, 0.7198], ["O", 0.1787, 0.3335, 0.6354], ["O", 0.8619, 0.9015, 0.7832], ["N", 0.5787, 0.9115, 0.7423], ["O", 0.3506, 0.6112, 0.7208], ["N", 0.1444, 0.4002, 0.9048], ["Y", 0.9863, 0.2966, 0.7609], ["Y", 0.4964, 0.5027, 0.9344], ["O", 0.346, 0.8774, 0.4799], ["Y", 0.0359, 0.2593, 0.8719], ["N", 0.356, 0.1195, 0.7398], ["O", 0.5921, 0.899, 0.9142], ["O", 0.9263, 0.6168, 0.8955], ["Y", 0.9807, 0.7691, 0.5043], ["Y", 0.432, 0.2984, 0.5166], ["O", 0.5873, 0.3645, 0.8124], ["Y", 0.7952, 0.7113, 0.5853], ["Y", 0.518, 0.0462, 0.5639], ["Y", 0.5232, 0.5269, 0.5654], ["N", 0.8738, 0.8894, 0.4671], ["O", 0.8749, 0.8694, 0.5533], ["O", 0.8303, 0.8357, 0.8697], ["Y", 0.2216, 0.9713, 0.7314], ["O", 0.337, 0.8662, 0.7697], ["O", 0.6339, 0.9537, 0.8246], ["O", 0.2034, 0.6929, 0.8807], ["O", 0.4752, 0.4645, 0.6269], ["O", 0.6741, 0.4323, 0.7089], ["O", 0.1293, 0.6519, 0.4738], ["O", 0.9159, 0.5897, 0.6192], ["Y", 0.502, 0.2735, 0.8689], ["O", 0.6098, 0.1728, 0.7376], ["O", 0.6218, 0.6461, 0.7757], ["O", 0.8704, 0.3632, 0.871], ["N", 0.8835, 0.6236, 0.5295], ["Y", 0.9938, 0.754, 0.7663], ["Y", 0.4805, 0.7476, 0.7446], ["N", 0.9432, 0.3045, 0.5676], ["O", 0.6908, 0.23, 0.6372], ["N", 0.6542, 0.6077, 0.9614], ["Y", 0.2412, 0.497, 0.8533], ["Y", 0.7671, 0.7178, 0.9172], ["Y", 0.4761, 0.2814, 0.7623], ["Y", 0.7918, 0.5547, 0.7441], ["Y", 0.7449, 0.254, 0.7], ["Y", 0.2438, 0.5102, 0.5093], ["O", 0.3913, 0.1638, 0.9129], ["O", 0.5362, 0.2355, 0.5688], ["O", 0.3264, 0.4006, 0.7909], ["O", 0.8488, 0.4154, 0.7846], ["Y", 0.5046, 0.7819, 0.6262], ["N", 0.1306, 0.6127, 0.805], ["Y", 0.2781, 0.9927, 0.6286], ["Y", 0.2514, 0.7676, 0.8184], ["Y", 0.7443, 0.5207, 0.5031], ["O", 0.2997, 0.3549, 0.477]]}, "structure_after_r2scan": {"lattice_angstrom": [[11.81, 0.0, 0.0], [0.0, 11.81, 0.0], [0.0, 0.0, 33.282]], "sites_fractional": [["In", 0.9945, 0.9982, 0.4424], ["In", 0.2136, 0.2236, 0.4431], ["In", 0.0094, 0.5028, 0.4503], ["In", 0.248, 0.7497, 0.445], ["In", 0.4659, 0.9884, 0.4593], ["In", 0.7632, 0.2581, 0.4424], ["In", 0.5308, 0.5337, 0.4464], ["In", 0.7497, 0.7674, 0.4401], ["P", 0.1163, 0.3743, 0.3997], ["P", 0.3729, 0.1208, 0.4048], ["P", 0.1266, 0.8747, 0.3996], ["P", 0.3754, 0.6217, 0.4027], ["P", 0.622, 0.3756, 0.402], ["P", 0.8743, 0.126, 0.3974], ["P", 0.6083, 0.89, 0.4024], ["P", 0.8793, 0.6246, 0.4028], ["In", 0.9985, 0.2514, 0.3535], ["In", 0.2531, 0.9999, 0.3558], ["In", 0.9999, 0.7482, 0.3558], ["In", 0.2487, 0.4968, 0.3563], ["In", 0.4967, 0.2469, 0.3569], ["In", 0.7434, 0.9978, 0.3556], ["In", 0.4997, 0.7525, 0.3566], ["In", 0.7534, 0.4995, 0.3566], ["P", 0.125, 0.125, 0.3105], ["P", 0.375, 0.375, 0.3105], ["P", 0.125, 0.625, 0.3105], ["P", 0.375, 0.875, 0.3105], ["P", 0.625, 0.125, 0.3105], ["P", 0.875, 0.375, 0.3105], ["P", 0.625, 0.625, 0.3105], ["P", 0.875, 0.875, 0.3105], ["In", 0.0, 0.0, 0.2661], ["In", 0.25, 0.25, 0.2661], ["In", 0.0, 0.5, 0.2661], ["In", 0.25, 0.75, 0.2661], ["In", 0.5, 0.0, 0.2661], ["In", 0.75, 0.25, 0.2661], ["In", 0.5, 0.5, 0.2661], ["In", 0.75, 0.75, 0.2661], ["P", 0.125, 0.375, 0.2218], ["P", 0.375, 0.125, 0.2218], ["P", 0.125, 0.875, 0.2218], ["P", 0.375, 0.625, 0.2218], ["P", 0.625, 0.375, 0.2218], ["P", 0.875, 0.125, 0.2218], ["P", 0.625, 0.875, 0.2218], ["P", 0.875, 0.625, 0.2218], ["In", 0.0, 0.25, 0.1774], ["In", 0.25, 0.0, 0.1774], ["In", 0.0, 0.75, 0.1774], ["In", 0.25, 0.5, 0.1774], ["In", 0.5, 0.25, 0.1774], ["In", 0.75, 0.0, 0.1774], ["In", 0.5, 0.75, 0.1774], ["In", 0.75, 0.5, 0.1774], ["P", 0.125, 0.125, 0.1331], ["P", 0.375, 0.375, 0.1331], ["P", 0.125, 0.625, 0.1331], ["P", 0.375, 0.875, 0.1331], ["P", 0.625, 0.125, 0.1331], ["P", 0.875, 0.375, 0.1331], ["P", 0.625, 0.625, 0.1331], ["P", 0.875, 0.875, 0.1331], ["In", 0.0011, 0.9996, 0.0872], ["In", 0.248, 0.2509, 0.088], ["In", 0.9997, 0.5001, 0.0889], ["In", 0.2502, 0.7541, 0.0868], ["In", 0.5024, 0.9965, 0.0854], ["In", 0.7557, 0.2416, 0.0877], ["In", 0.4985, 0.5047, 0.0891], ["In", 0.7465, 0.7513, 0.086], ["P", 0.1236, 0.3779, 0.0433], ["P", 0.375, 0.1281, 0.0404], ["P", 0.1262, 0.8803, 0.0408], ["P", 0.3837, 0.6344, 0.0437], ["P", 0.6333, 0.378, 0.0459], ["P", 0.8729, 0.1143, 0.0405], ["P", 0.6185, 0.8666, 0.0364], ["P", 0.8776, 0.6234, 0.0444], ["In", 0.0029, 0.2458, 0.9999], ["In", 0.2325, 0.0204, 0.9928], ["In", 0.996, 0.7494, 0.9972], ["In", 0.2438, 0.5214, 0.0019], ["In", 0.4656, 0.3031, 0.0096], ["In", 0.7648, 0.9684, 0.9911], ["In", 0.5262, 0.7142, 0.9872], ["In", 0.755, 0.4989, 0.9988], ["O", 0.8732, 0.6451, 0.8036], ["O", 0.1697, 0.5457, 0.6685], ["Y", 0.7644, 0.2754, 0.8222], ["O", 0.4245, 0.4433, 0.8719], ["Y", 0.5195, 0.7584, 0.5169], ["O", 0.0971, 0.0721, 0.7573], ["O", 0.9372, 0.2484, 0.6919], ["Y", 0.7383, 0.7723, 0.8141], ["O", 0.1244, 0.8419, 0.5364], ["N", 0.5831, 0.684, 0.6831], ["O", 0.4215, 0.1641, 0.8164], ["O", 0.6998, 0.4318, 0.5615], ["Y", 0.9574, 0.5001, 0.8315], ["O", 0.3719, 0.9048, 0.8522], ["N", 0.1129, 0.7841, 0.7139], ["O", 0.599, 0.3446, 0.9222], ["Y", 0.0249, 0.7716, 0.8749], ["O", 0.6397, 0.6635, 0.8658], ["Y", 0.5162, 0.2642, 0.633], ["N", 0.3631, 0.4011, 0.9724], ["Y", 0.2615, 0.0131, 0.8876], ["Y", 0.0297, 0.4083, 0.6702], ["Y", 0.7665, 0.0264, 0.6323], ["N", 0.9808, 0.5029, 0.7234], ["N", 0.1564, 0.1157, 0.8462], ["O", 0.3554, 0.6508, 0.6197], ["Y", 0.7476, 0.2532, 0.5692], ["Y", 0.506, 0.0131, 0.698], ["N", 0.7, 0.0863, 0.9489], ["Y", 0.7366, 0.0199, 0.7639], ["N", 0.8804, 0.8487, 0.9597], ["Y", 0.993, 0.4807, 0.5665], ["N", 0.9111, 0.0864, 0.8807], ["N", 0.6055, 0.6917, 0.5727], ["O", 0.4259, 0.1015, 0.6339], ["N", 0.7926, 0.0226, 0.6985], ["O", 0.0703, 0.42, 0.504], ["Y", 0.7575, 0.2583, 0.9235], ["Y", 0.1985, 0.4981, 0.7465], ["Y", 0.0103, 0.8895, 0.5995], ["Y", 0.9935, 0.0257, 0.8137], ["O", 0.586, 0.9402, 0.5079], ["N", 0.8603, 0.1631, 0.7799], ["O", 0.3926, 0.8841, 0.5771], ["Y", 0.7324, 1.0, 0.8815], ["N", 0.1179, 0.1473, 0.9608], ["Y", 0.5488, 0.5373, 0.8256], ["O", 0.1124, 0.8993, 0.9121], ["N", 0.3372, 0.9358, 0.9511], ["Y", 0.9761, 0.2565, 0.503], ["O", 0.8844, 0.3717, 0.9679], ["O", 0.1696, 0.556, 0.5696], ["O", 0.8767, 0.7885, 0.6364], ["Y", 0.9836, 0.6692, 0.6766], ["Y", 0.2588, 0.7108, 0.6775], ["O", 0.7014, 0.0605, 0.57], ["Y", 0.2582, 0.7313, 0.5694], ["Y", 0.0154, 0.494, 0.9368], ["O", 0.4252, 0.6704, 0.8218], ["Y", 0.978, 0.0638, 0.698], ["Y", 0.5193, 0.5065, 0.689], ["Y", 0.2252, 0.9984, 0.518], ["O", 0.4333, 0.3181, 0.6933], ["O", 0.1573, 0.3182, 0.7256], ["O", 0.1722, 0.8127, 0.6222], ["Y", 0.0665, 0.1778, 0.6061], ["Y", 0.5068, 0.0247, 0.9458], ["N", 0.4239, 0.6809, 0.935], ["O", 0.0819, 0.8497, 0.8184], ["O", 0.3993, 0.0928, 0.5129], ["N", 0.12, 0.6283, 0.9702], ["O", 0.8597, 0.3894, 0.4699], ["Y", 0.2561, 0.2769, 0.9372], ["N", 0.6385, 0.6567, 0.4748], ["Y", 0.2491, 0.7568, 0.9404], ["Y", 0.4876, 0.7745, 0.8804], ["O", 0.7926, 0.1737, 0.5003], ["Y", 0.2784, 0.4721, 0.6169], ["Y", 0.9846, 0.0111, 0.9347], ["Y", 0.4592, 0.9845, 0.7985], ["Y", 0.2706, 0.2184, 0.6899], ["Y", 0.7196, 0.8195, 0.6948], ["O", 0.1755, 0.0527, 0.5776], ["O", 0.3653, 0.8773, 0.6781], ["N", 0.0875, 0.3471, 0.8141], ["Y", 0.2256, 0.2027, 0.7928], ["O", 0.174, 0.064, 0.6718], ["O", 0.6671, 0.1765, 0.8681], ["N", 0.104, 0.112, 0.4798], ["N", 0.9548, 0.0442, 0.628], ["O", 0.6128, 0.9179, 0.6441], ["O", 0.3774, 0.6381, 0.5252], ["O", 0.5453, 0.4358, 0.5001], ["Y", 0.7707, 0.9797, 0.5161], ["O", 0.3557, 0.4076, 0.5572], ["O", 0.8515, 0.7104, 0.7205], ["O", 0.1787, 0.3142, 0.6346], ["O", 0.8659, 0.8924, 0.7837], ["N", 0.5885, 0.8946, 0.7417], ["O", 0.3647, 0.596, 0.721], ["N", 0.1414, 0.3906, 0.9033], ["Y", 0.9822, 0.3095, 0.7588], ["Y", 0.4938, 0.496, 0.932], ["O", 0.3453, 0.866, 0.4806], ["Y", 0.0364, 0.2493, 0.8703], ["N", 0.3588, 0.1026, 0.7381], ["O", 0.5984, 0.8868, 0.9149], ["O", 0.9302, 0.6115, 0.8961], ["Y", 0.9802, 0.7575, 0.5063], ["Y", 0.4357, 0.2872, 0.5161], ["O", 0.5875, 0.3516, 0.8114], ["Y", 0.7957, 0.6935, 0.5862], ["Y", 0.5144, 0.0384, 0.5661], ["Y", 0.5247, 0.5136, 0.5661], ["N", 0.8752, 0.8802, 0.469], ["O", 0.8697, 0.8523, 0.5547], ["O", 0.8303, 0.8275, 0.87], ["Y", 0.2275, 0.953, 0.7301], ["O", 0.3444, 0.8534, 0.769], ["O", 0.6347, 0.941, 0.825], ["O", 0.2056, 0.7072, 0.8802], ["O", 0.4813, 0.4475, 0.6266], ["O", 0.6735, 0.4146, 0.7118], ["O", 0.1299, 0.6406, 0.4751], ["O", 0.9446, 0.5366, 0.627], ["Y", 0.502, 0.2638, 0.867], ["O", 0.6092, 0.1554, 0.7366], ["O", 0.6329, 0.6322, 0.7765], ["O", 0.8695, 0.3523, 0.8721], ["N", 0.8869, 0.6091, 0.5333], ["Y", 0.9991, 0.7463, 0.7688], ["Y", 0.4887, 0.732, 0.7468], ["N", 0.9457, 0.2841, 0.567], ["O", 0.6961, 0.214, 0.6384], ["N", 0.6549, 0.6004, 0.9611], ["Y", 0.2382, 0.4648, 0.8433], ["Y", 0.7671, 0.7116, 0.9171], ["Y", 0.4762, 0.2678, 0.761], ["Y", 0.7925, 0.5432, 0.7451], ["Y", 0.7477, 0.2406, 0.7029], ["Y", 0.2458, 0.4967, 0.5103], ["O", 0.3913, 0.1563, 0.9114], ["O", 0.5417, 0.2288, 0.5679], ["O", 0.3229, 0.3851, 0.7874], ["O", 0.8442, 0.4137, 0.7887], ["Y", 0.5111, 0.7664, 0.6281], ["N", 0.1416, 0.5971, 0.8033], ["Y", 0.282, 0.9734, 0.6273], ["Y", 0.2552, 0.7521, 0.8177], ["Y", 0.7462, 0.5121, 0.5042], ["O", 0.2997, 0.3421, 0.478]]}, "definitions": "The barrier for holes is the channel's valence edge less the insulator's, and that for electrons is the insulator's conduction edge less the channel's. By our own rule, the glass's valence edge passes over one filled level for every 20 anions, which in oxides usually puts it 0.2 to 0.7 eV under the highest, and with nitrogen can put it further. Its conduction edge passes over up to as many empty levels that are spread over fewer than ten atoms.", "notes_on_the_results": {"caveats": ["Half or more of this design's stacks partly crystallised, so its mean barriers aren't those of a wholly amorphous insulator."]}, "run_times": ["r²SCAN and HSE06 on the channel's crystal in our DFT code (8 atoms): 28 s on 16 vCPUs (AMD EPYC).", "melt, quench and vibrations of the glass with PET-MAD, 6 runs (99 atoms): 997 to 1,136 s each on 4 vCPUs (Intel Xeon).", "r²SCAN relaxation of the glass in our DFT code, 6 runs (99 atoms): 90 to 743 s each on 16 vCPUs (AMD EPYC).", "levels of the glass in our DFT code, once with HSE06 and twice with dielectric-dependent PBE0, 6 runs (99 atoms): 201 to 365 s each on 16 vCPUs (AMD EPYC).", "melt and quench of the insulator on the channel with PET-MAD, 10 runs (239 atoms): 872 to 1,467 s each on 16 vCPUs (AMD EPYC).", "r²SCAN relaxation of the stack in our DFT code, 10 runs (239 atoms): 230 to 453 s each on 16 vCPUs (AMD EPYC)."]}